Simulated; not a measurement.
{"material": "amorphous SiO₂/largely crystalline HfO₂ with an oxide layer of 75% Mg and 25% Ga", "family": "dipole layers between amorphous silica and largely crystalline hafnia", "design": {"dopant": "Ga", "codopant": "Mg", "share": 75}, "added_cations_1e14_per_cm2": {"Ga": 1.81, "Mg": 5.44}, "method": "Learned potentials made this structure. NEP89 quenched the two films, and PET-MAD relaxed them, and then, with every mass set to 25 u, melted the middle of the stack at 5000 K, held it at 3200 K for 4.5 ps, cooled it to 1400 K in 9 ps and then to 100 K, and relaxed it. r²SCAN at 500 eV (PAW, Γ point, dipole correction) then relaxed it for up to 12 steps, towards 0.12 eV/Å. Atoms tagged 0 stayed where the potentials put them, and those tagged 2 moved as one body. The undoped stacks' and crystalline oxides' values were calculated beforehand in the DFT code, with the same PAW files. A threshold shift is the vacuum step of a blank, which is the same stack with a layer of HfO₂, less this stack's.", "check_against_measurements": "This method missed its check: for six elements, differences between mean shifts were 0.32 V off, where 0.25 was allowed and predicting no change gives 0.44. That supports a large change's direction, and not its size. The other quantities are unchecked. No measured shift was compared for Ga.", "limits": "There is no silicon channel, gate metal or fixed charge, and the layer was put at the interface by hand. The potentials have no explicit long-range electrostatics. PET-MAD's energies favour large dipoles more than r²SCAN's do, so it probably exaggerates differences between layers. The slab's free faces can set its gap. The melt's height is fixed by an assumed volume for each oxide, which the added thickness mostly repeats.", "note": "This is one small glass. Its step scatters from glass to glass by 0.6 to 1.2 V, depending on the layer, so only the mean of many is a prediction. A state's shares are as the DFT code divides it among the atoms, and another division would give other shares.", "zero_of_the_shifts": "The blank only adds HfO₂ to HfO₂, which should shift nothing, yet its vacuum step lies 0.26 ± 0.05 V from that of the stack with no layer, for an unknown cause. So the zero of these shifts is unsure by about that much, and those from the blank were mostly more negative than the measured ones. This layer's mean shift is negative from the blank and positive from the stack with no layer, so the calculation doesn't show which way it moves a threshold.", "threshold_shift_of_all_cells_V": {"mean": -0.257, "standard_error": 0.077, "cells": 128, "mean_from_the_stack_with_no_layer": 0.007}, "r2SCAN": {"vacuum_step_hafnia_less_silica_eV": 0.181, "slab_gap_eV": 3.417, "highest_filled_state_shares": {"O": 0.94, "Si": 0.0, "Hf": 0.06, "Mg": 0.0, "Ga": 0.0}, "lowest_empty_state_shares": {"O": 0.65, "Si": 0.15, "Hf": 0.02, "Mg": 0.09, "Ga": 0.08}, "threshold_shift_V": -1.803, "largest_force_left_eV_per_angstrom": 0.09, "dopants": {"Ga": {"effective_coordination_number": 3.86, "oxygen_bond_angstrom": 1.861, "share_of_its_oxygens_on_Si": 0.75, "share_of_its_oxygens_on_Hf": 0.38}, "Mg": {"effective_coordination_number": 4.31, "oxygen_bond_angstrom": 2.007, "share_of_its_oxygens_on_Si": 0.63, "share_of_its_oxygens_on_Hf": 0.47}}, "Si_O_Si_bridges": 37, "oxygens_on_one_Si": 22, "O_O_bonds": 0}, "structure_from_the_learned_potentials": {"cell_angstrom": [10.5, 10.5, 28.0], "elements": "O Si O Si O O O Si Si Si Si O O O O O O O Si O O O O O O O O Si Si O O O Si Si Si Si O O O O O Si O Si Si O O Si O O O Si Si Si O O Si O O O O O O O O O O Si Si O O Si O O O O Hf O Hf O Hf O O O O O O O Hf O O O O Hf O Hf Hf Hf Hf Hf O O O O O O O O Hf Hf O O O O O O O O Hf Hf O O Hf O Hf O O Hf O Hf O Hf O O Hf O Hf O Hf Hf O Hf O O Mg Mg O Mg Mg Mg O Mg O O Ga O Ga O O O O", "tags": "11100011011101111000110011011101001011001111000111100000000100000100000112211211111112122112122122112222121111211122211212222222211211212212112211111111111111111", "positions_angstrom": [[0.676, 4.929, 11.87], [2.601, 3.679, 14.289], [6.788, 2.436, 10.046], [8.991, 2.382, 6.356], [5.299, 9.043, 7.255], [9.316, 6.219, 5.27], [4.495, 8.352, 12.041], [8.96, 1.263, 14.195], [4.609, 7.704, 7.838], [2.215, 4.689, 11.471], [7.867, 5.39, 15.719], [1.906, 0.769, 10.715], [9.418, 9.768, 7.617], [2.068, 2.306, 14.987], [7.121, 5.571, 9.929], [3.272, 5.942, 11.618], [4.493, 4.89, 9.532], [3.86, 3.095, 8.143], [1.38, 1.75, 6.715], [6.755, 5.609, 5.262], [3.93, 2.07, 10.468], [4.394, 7.598, 9.481], [10.026, 8.776, 5.269], [5.055, 3.831, 6.003], [8.55, 5.129, 12.029], [8.768, 1.024, 10.093], [8.08, 2.36, 7.71], [3.676, 7.475, 10.968], [9.895, 5.694, 11.335], [10.165, 7.244, 11.75], [10.437, 7.407, 7.468], [9.422, 5.117, 16.013], [5.292, 5.45, 5.936], [2.692, 6.386, 6.287], [2.854, 1.187, 9.458], [8.342, 5.941, 8.896], [6.251, 6.439, 12.506], [9.709, 5.594, 9.721], [0.071, 2.704, 6.628], [8.96, 0.892, 5.651], [2.072, 4.219, 9.898], [2.886, 0.842, 15.159], [2.59, 3.473, 12.549], [0.649, 8.436, 11.126], [9.948, 10.167, 6.119], [8.339, 5.241, 7.455], [8.464, 3.611, 5.437], [7.644, 1.467, 9.018], [9.614, 1.571, 12.714], [2.155, 8.038, 10.8], [9.294, 10.18, 14.797], [4.161, 2.634, 6.621], [5.199, 0.071, 7.77], [8.218, 5.172, 5.836], [0.951, 0.298, 6.117], [2.693, 2.35, 5.949], [10.4, 7.28, 5.837], [2.547, 5.174, 7.38], [3.906, 0.121, 8.748], [10.446, 8.848, 9.732], [8.208, 7.57, 8.736], [5.4, 6.366, 7.303], [3.919, 6.022, 5.253], [6.625, 0.3, 8.478], [1.715, 1.569, 8.278], [3.949, 0.915, 13.893], [4.995, 1.237, 6.644], [9.597, 8.398, 8.467], [3.162, 4.442, 8.708], [3.12, 7.67, 7.181], [1.366, 6.71, 5.435], [7.005, 5.366, 11.541], [5.988, 6.056, 19.156], [1.796, 9.748, 22.743], [1.798, 6.25, 22.747], [1.828, 10.152, 15.009], [2.049, 4.326, 18.792], [1.795, 2.748, 22.744], [5.114, 6.496, 17.366], [7.711, 6.918, 15.238], [2.408, 7.707, 18.73], [8.655, 6.136, 18.788], [7.686, 8.77, 13.344], [8.452, 2.733, 18.06], [0.373, 0.697, 17.185], [4.202, 4.501, 20.734], [0.34, 9.577, 12.174], [9.451, 4.506, 20.733], [2.947, 7.999, 22.319], [2.098, 9.7, 19.018], [1.291, 7.731, 17.035], [9.455, 7.998, 20.734], [5.25, 0.004, 18.758], [2.944, 0.999, 22.316], [6.722, 1.001, 20.93], [0.669, 6.071, 15.878], [0.361, 9.748, 21.214], [5.612, 6.25, 21.218], [7.639, 8.881, 15.557], [7.535, 4.514, 18.882], [9.448, 1.005, 20.731], [1.476, 4.501, 20.929], [9.488, 9.752, 22.682], [9.486, 2.753, 22.684], [6.163, 2.789, 19.161], [9.489, 6.25, 22.689], [4.93, 6.31, 15.332], [3.372, 5.777, 18.084], [0.379, 9.446, 16.203], [8.093, 8.046, 18.7], [6.726, 4.502, 20.928], [0.032, 7.683, 14.841], [0.496, 2.943, 19.127], [3.738, 0.638, 16.559], [4.198, 1.0, 20.734], [7.049, 6.25, 22.747], [4.239, 9.751, 22.691], [1.828, 5.054, 14.56], [3.36, 0.753, 18.733], [8.193, 1.001, 22.315], [3.134, 2.661, 18.662], [4.239, 6.248, 22.687], [8.198, 7.999, 22.318], [1.481, 8.0, 20.928], [2.944, 4.498, 22.318], [7.045, 2.752, 22.745], [6.729, 7.999, 20.93], [5.608, 2.751, 21.217], [7.047, 9.749, 22.744], [7.077, 1.066, 18.46], [5.671, 9.209, 14.846], [5.609, 9.749, 21.218], [6.803, 0.339, 16.527], [6.588, 8.115, 17.321], [0.359, 2.751, 21.214], [7.886, 9.953, 19.225], [8.196, 4.501, 22.317], [1.473, 1.0, 20.927], [10.285, 2.589, 17.185], [0.361, 6.251, 21.218], [1.099, 6.21, 19.236], [5.48, 5.077, 13.995], [4.204, 8.006, 20.736], [4.235, 2.75, 22.686], [9.627, 8.592, 13.366], [5.142, 9.588, 16.944], [7.358, 1.348, 13.711], [10.441, 0.704, 11.154], [3.105, 1.471, 12.194], [5.803, 0.768, 14.738], [9.11, 8.709, 17.098], [7.842, 1.907, 11.818], [4.195, 3.696, 14.496], [6.88, 5.062, 17.001], [5.942, 8.313, 13.168], [4.023, 8.168, 17.612], [5.244, 3.387, 10.26], [7.206, 4.442, 14.562], [1.103, 4.267, 17.021], [9.425, 2.258, 15.349], [6.049, 4.064, 11.875]]}, "structure_after_r2SCAN": {"cell_angstrom": [10.5, 10.5, 28.0], "elements": "O Si O Si O O O Si Si Si Si O O O O O O O Si O O O O O O O O Si Si O O O Si Si Si Si O O O O O Si O Si Si O O Si O O O Si Si Si O O Si O O O O O O O O O O Si Si O O Si O O O O Hf O Hf O Hf O O O O O O O Hf O O O O Hf O Hf Hf Hf Hf Hf O O O O O O O O Hf Hf O O O O O O O O Hf Hf O O Hf O Hf O O Hf O Hf O Hf O O Hf O Hf O Hf Hf O Hf O O Mg Mg O Mg Mg Mg O Mg O O Ga O Ga O O O O", "tags": "11100011011101111000110011011101001011001111000111100000000100000100000112211211111112122112122122112222121111211122211212222222211211212212112211111111111111111", "positions_angstrom": [[0.654, 4.982, 11.828], [2.5, 3.792, 14.238], [6.765, 2.454, 9.989], [8.991, 2.382, 6.356], [5.299, 9.043, 7.255], [9.316, 6.219, 5.27], [4.383, 8.434, 11.996], [8.885, 1.388, 14.034], [4.609, 7.704, 7.838], [2.192, 4.741, 11.449], [7.746, 5.586, 15.445], [1.886, 0.765, 10.676], [9.418, 9.768, 7.617], [1.926, 2.403, 14.854], [7.104, 5.533, 9.86], [3.295, 5.954, 11.61], [4.49, 4.915, 9.496], [3.86, 3.095, 8.143], [1.38, 1.75, 6.715], [6.755, 5.609, 5.262], [3.904, 2.093, 10.429], [4.381, 7.612, 9.465], [10.026, 8.776, 5.269], [5.055, 3.831, 6.003], [8.502, 5.168, 11.98], [8.766, 1.028, 10.033], [8.08, 2.36, 7.71], [3.642, 7.496, 10.944], [9.857, 5.719, 11.308], [10.082, 7.281, 11.676], [10.437, 7.407, 7.468], [9.298, 5.278, 15.724], [5.292, 5.45, 5.936], [2.692, 6.386, 6.287], [2.852, 1.181, 9.448], [8.342, 5.941, 8.896], [6.172, 6.538, 12.304], [9.712, 5.581, 9.69], [0.071, 2.704, 6.628], [8.96, 0.892, 5.651], [2.06, 4.25, 9.881], [2.772, 0.952, 14.993], [2.582, 3.528, 12.497], [0.624, 8.442, 11.102], [9.948, 10.167, 6.119], [8.339, 5.241, 7.455], [8.464, 3.611, 5.437], [7.631, 1.469, 8.996], [9.585, 1.662, 12.571], [2.096, 7.966, 10.736], [9.21, 10.322, 14.619], [4.161, 2.634, 6.621], [5.199, 0.071, 7.77], [8.218, 5.172, 5.836], [0.951, 0.298, 6.117], [2.693, 2.35, 5.949], [10.4, 7.28, 5.837], [2.547, 5.174, 7.38], [3.906, 0.121, 8.748], [10.458, 8.881, 9.697], [8.208, 7.57, 8.736], [5.4, 6.366, 7.303], [3.919, 6.022, 5.253], [6.625, 0.3, 8.478], [1.715, 1.569, 8.278], [3.87, 1.065, 13.77], [4.995, 1.237, 6.644], [9.597, 8.398, 8.467], [3.162, 4.442, 8.708], [3.12, 7.67, 7.181], [1.366, 6.71, 5.435], [6.961, 5.405, 11.479], [5.881, 6.304, 18.852], [1.62, 9.941, 22.432], [1.621, 6.444, 22.436], [1.732, 10.261, 14.799], [1.949, 4.5, 18.522], [1.618, 2.941, 22.432], [4.984, 6.668, 17.056], [7.631, 7.12, 14.982], [2.305, 7.885, 18.482], [8.55, 6.289, 18.468], [7.556, 8.952, 13.135], [8.325, 2.905, 17.816], [0.264, 0.866, 16.944], [4.025, 4.694, 20.422], [0.312, 9.605, 12.117], [9.275, 4.699, 20.421], [2.771, 8.192, 22.008], [1.945, 9.865, 18.704], [1.189, 7.887, 16.795], [9.278, 8.191, 20.423], [5.116, 0.158, 18.533], [2.767, 1.192, 22.005], [6.546, 1.194, 20.619], [0.556, 6.226, 15.68], [0.185, 9.942, 20.902], [5.436, 6.443, 20.907], [7.535, 9.079, 15.383], [7.403, 4.682, 18.595], [9.272, 1.198, 20.42], [1.3, 4.694, 20.618], [9.311, 9.946, 22.37], [9.309, 2.946, 22.372], [6.009, 2.982, 18.864], [9.313, 6.443, 22.378], [4.863, 6.584, 14.978], [3.26, 5.917, 17.749], [0.274, 9.583, 16.018], [7.912, 8.177, 18.484], [6.55, 4.695, 20.616], [-0.065, 7.81, 14.631], [0.379, 3.119, 18.851], [3.63, 0.768, 16.37], [4.021, 1.193, 20.422], [6.872, 6.443, 22.435], [4.062, 9.944, 22.38], [1.744, 5.198, 14.364], [3.212, 0.928, 18.468], [8.017, 1.194, 22.004], [3.012, 2.831, 18.344], [4.062, 6.441, 22.376], [8.021, 8.192, 22.006], [1.305, 8.193, 20.616], [2.768, 4.691, 22.006], [6.869, 2.945, 22.433], [6.552, 8.192, 20.618], [5.432, 2.944, 20.906], [6.871, 9.942, 22.433], [6.963, 1.242, 18.246], [5.562, 9.396, 14.682], [5.433, 9.942, 20.907], [6.713, 0.515, 16.323], [6.457, 8.286, 17.056], [0.182, 2.944, 20.903], [7.736, 10.099, 18.977], [8.019, 4.694, 22.006], [1.296, 1.193, 20.616], [10.171, 2.754, 16.952], [0.184, 6.444, 20.906], [0.994, 6.386, 18.937], [5.282, 5.183, 13.777], [4.027, 8.199, 20.425], [4.059, 2.943, 22.374], [9.466, 8.68, 13.213], [5.037, 9.75, 16.735], [7.291, 1.465, 13.537], [10.424, 0.719, 11.092], [3.016, 1.544, 12.128], [5.719, 0.943, 14.571], [8.996, 8.86, 16.9], [7.822, 1.959, 11.702], [4.074, 3.84, 14.551], [6.743, 5.248, 16.713], [5.836, 8.378, 13.111], [3.905, 8.323, 17.338], [5.225, 3.402, 10.222], [7.047, 4.645, 14.3], [0.99, 4.41, 16.756], [9.304, 2.441, 15.137], [5.993, 4.106, 11.801]]}, "run_times": ["melt and quench of 2 cells with the learned potential PET-MAD, 64 runs (161 atoms): 2,047 to 5,762 s each on 4 vCPUs (AMD EPYC, Intel Xeon).", "r²SCAN relaxation, 128 runs (161 atoms): 95 to 1,109 s each on 16 vCPUs (AMD EPYC, Intel Xeon).", "HSE06 single point, 4 runs (161 atoms): 437 to 727 s each on 16 vCPUs (AMD EPYC, Intel Xeon)."]}